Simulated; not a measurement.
{"formula": "RhSb3", "space_group": "Im-3", "property": "the elastic constants, and the bulk, shear and Young's moduli", "method": {"name": "small strains, starting from the crystal as relaxed in rev-vdW-DF2", "program": "VASP 6.6.1", "run_in": "rev-vdW-DF2", "as_run": ["VASP strained the relaxed crystal, in rev-vdW-DF2."], "in_general": "The cell is strained slightly along each independent direction, its atoms are relaxed, and the elastic constants are read from the stresses, in the ground state's own method and magnetic order. The moduli are Hill's means for a dense polycrystal at 0 K. They say how a perfect crystal gives at first, and nothing of when it yields or breaks. Our DFT code, VASP or ABINIT gives the forces and stresses, and our own scripts fit the constants to them. Outside our DFT code they also relax the atoms, and they correct VASP's stress for its cutoff."}, "notes": ["VASP strained the relaxed crystal, in rev-vdW-DF2."], "values": {"bulk_modulus_in_GPa": 91, "shear_modulus_in_GPa": 53, "Young's_modulus_in_GPa": 133}, "structure": {"cell": {"a": 9.337}, "sites": [["Rh", "8c", 0.25, 0.25, 0.25], ["Sb", "24g", 0, 0.1547, 0.3394]], "relaxed_in": "rev-vdW-DF2", "starting_structure": "a measured one from the Crystallography Open Database"}, "notes_on_the_results": {"notes": ["Elastic constants in GPa (atoms relaxed under strains of about 2%): C₁₁ = 178, C₁₂ = 47.6, C₄₄ = 45.9.", "A polycrystal, by Hill's mean: bulk modulus 91.2 GPa, shear modulus 52.9 GPa, Young's modulus 133 GPa, Poisson's ratio 0.26."]}, "run_times": {"this_calculation": ["The learned potential PET-OMat, finite-difference Hessian to precondition DFT's relaxation, 2 runs (16 atoms): 11 s each on 4 vCPUs (AMD EPYC).", "VASP, rev-vdW-DF2 relaxation in a fixed cell for the elastic constants, 2 runs (16 atoms, 7×7×7 k-mesh): 27 min (3 steps) and 71 min (6 steps) on 32 vCPUs.", "Together these used 52 vCPU-hours."]}}